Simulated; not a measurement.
{"formula": "C14H20Cl4N2O4U", "space_group": "P-1", "property": "relaxed structure and formation energy", "method": {"name": "r²SCAN+rVV10", "program": "dft", "known_error": "On molecular and organic crystals with hydrogen in our tests, none with a Hubbard U, it put 14 formation energies 0.1 eV per atom below their measured enthalpies, and made volumes 5% too small, on average. Its competing phases and elements may have used any of our builds. Put on one zero, their energies agreed within 0.13 meV per atom in nine of ten, but about one magnetic run in fifty ended in another state."}, "notes": ["The values with spin–orbit coupling rest on a further run, with no atom moved. All the others leave it out. With Pa to Cm we haven't tested the coupling's effect on the formation energy against measurement, and it can differ much between functionals and between programs.", "The hull is built from a list of measured and predicted phases of these elements, in the same method. Most of those were relaxed by a learned potential and then loosely by DFT, which in a few left the potential's cell as it was.", "In our tests the cohesive energies of Th to Cm missed by up to 1 eV per atom.", "The formation energy leaves out zero-point energy, which matters with so much hydrogen, and in our tests those of compounds rich in N–H bonds lay 0.06 to 0.19 eV per atom below their measured enthalpies.", "The cohesive energy is relative to free atoms, and not to free molecules.", "An organic compound can lie far above the hull and still keep, since its bonds change only over high barriers.", "The groups are judged by their atoms' distances, and leave out bonds to metals.", "A label such as H1 counts that element's sites, in the structure's order.", "Our list of phases has no other structure of this formula, so none was compared.", "Uranium has no stable isotope, so this crystal is radioactive.", "In a crystal of molecules, the gap in r²SCAN+rVV10 was typically 35 to 45% narrower than by G₀W₀ in our tests.", "With spin–orbit coupling a gap in r²SCAN+rVV10 is usually too narrow, so it needn't be nearer the real one than the gap without."], "structure": {"cell": {"a": 7.626, "b": 8.494, "c": 9.11, "alpha": 63.63, "beta": 67.88, "gamma": 83.38}, "sites": [["N", "2i", 0.0365, 0.3415, 0.3179], ["H", "2i", 0.0186, 0.5663, 0.1066], ["H", "2i", 0.0958, 0.6367, 0.6053], ["H", "2i", 0.0613, 0.1179, 0.5272], ["H", "2i", 0.2152, 0.3402, 0.5781], ["H", "2i", 0.3218, 0.5179, 0.897], ["H", "2i", 0.3683, 0.0501, 0.3368], ["H", "2i", 0.3643, 0.4887, 0.3616], ["H", "2i", 0.4597, 0.7727, 0.5242], ["H", "2i", 0.498, 0.2515, 0.0166], ["H", "2i", 0.4905, 0.2557, 0.6706], ["U", "1a", 0, 0, 0], ["C", "2i", 0.1034, 0.4554, 0.1471], ["C", "2i", 0.1268, 0.1989, 0.3872], ["C", "2i", 0.2708, 0.4263, 0.0352], ["C", "2i", 0.295, 0.1645, 0.2807], ["C", "2i", 0.3449, 0.4258, 0.5018], ["C", "2i", 0.3673, 0.2786, 0.1023], ["C", "2i", 0.4864, 0.6769, 0.4699], ["O", "2i", 0.1578, 0.1861, 0.9099], ["O", "2i", 0.3196, 0.5594, 0.562], ["Cl", "2i", 0.1804, 0.8056, 0.2177], ["Cl", "2i", 0.2269, 0.8972, 0.7564]], "relaxed_in": "r²SCAN+rVV10", "before_relaxation": {"source": "a measured one from the Crystallography Open Database", "space_group": "P-1", "cell": {"a": 7.766, "b": 8.666, "c": 9.202, "alpha": 63.57, "beta": 67.08, "gamma": 81.96}, "sites": [["N", "2i", 0.0382, 0.3389, 0.319], ["H", "2i", 0.0267, 0.5452, 0.1077], ["H", "2i", 0.0681, 0.6435, 0.6087], ["H", "2i", 0.0897, 0.1241, 0.5017], ["H", "2i", 0.2427, 0.3492, 0.5625], ["H", "2i", 0.319, 0.5089, 0.9204], ["H", "2i", 0.3591, 0.0653, 0.3223], ["H", "2i", 0.377, 0.4817, 0.3744], ["H", "2i", 0.4632, 0.7624, 0.5122], ["H", "2i", 0.4893, 0.2588, 0.0208], ["H", "2i", 0.4942, 0.2713, 0.6561], ["U", "1a", 0, 0, 0], ["C", "2i", 0.0995, 0.4505, 0.1503], ["C", "2i", 0.1361, 0.1999, 0.3808], ["C", "2i", 0.2706, 0.4258, 0.0386], ["C", "2i", 0.2962, 0.1668, 0.2759], ["C", "2i", 0.3544, 0.4282, 0.5006], ["C", "2i", 0.3743, 0.2798, 0.097], ["C", "2i", 0.4823, 0.6717, 0.4704], ["O", "2i", 0.1551, 0.1804, 0.9136], ["O", "2i", 0.3181, 0.561, 0.5613], ["Cl", "2i", 0.1731, 0.8012, 0.2188], ["Cl", "2i", 0.2254, 0.8956, 0.7574]]}}, "values": {"formation_energy_eV_per_atom": -0.517, "energy_above_hull_meV_per_atom": 180, "cohesive_energy_eV_per_atom": 4.67, "band_gap_eV": 2.29, "gap_is_direct": true, "least_direct_gap_eV": 2.29, "density_g_per_cm3": 2.24, "volume_Å3_per_atom": 10.86, "magnetic_order": "none", "formation_energy_with_spin_orbit_eV_per_atom": -0.519, "band_gap_with_spin_orbit_eV": 2.11, "least_direct_gap_with_spin_orbit_eV": 2.11, "covalent_groups_of_non_metals_per_formula_unit": {"C5H6N": 2, "C4H8O2": 1}, "dimensions_of_bonding": 0, "is_polar": false, "nearest_neighbours_Å": {"N–H": 1.04, "H–C": 1.08, "C–O": 1.43, "U–O": 1.78, "H–Cl": 2.66, "U–Cl": 2.68}, "neighbours": {"N": "1 H at 1.04 Å and 2 C at 1.34 Å (C–N–C 123°)", "H1, H3, H4, H5, H6, H7, H8, H9 and H10": "1 C at 1.08 to 1.10 Å", "H2": "1 N at 1.04 Å, facing 1 O at 1.72 Å (N–H···O 157°)", "U": "2 O at 1.78 Å (180° apart) and 4 Cl at 2.68 Å [UO₂Cl₄ octahedron, uneven bonds]", "C1 and C2": "1 H at 1.08 Å, 1 N at 1.34 Å and 1 C at 1.38 Å (N–C–C 120°)", "C3, C4 and C6": "1 H at 1.08 to 1.09 Å and 2 C at 1.38 to 1.39 Å (C–C–C 119 to 120°)", "C5 and C7": "2 H at 1.09 to 1.10 Å (110° apart), 1 O at 1.43 to 1.44 Å and 1 C at 1.51 Å (O–C–C 110°)", "O1": "1 U at 1.78 Å", "O2": "2 C at 1.43 and 1.44 Å (110° apart)", "Cl1": "1 H at 2.66 Å (bonded to another atom) and 1 U at 2.68 Å", "Cl2": "1 U at 2.68 Å"}, "lowest_mixture_of_other_formulas": [{"formula": "C", "share_of_atoms": 0.278}, {"formula": "NH4Cl", "space_group": "P-43m", "share_of_atoms": 0.267, "formation_energy_eV_per_atom": -0.706, "structure_is_from": "the Materials Project"}, {"formula": "(H3O)Cl·2H2O", "space_group": "Cc", "share_of_atoms": 0.209, "formation_energy_eV_per_atom": -1.036, "structure_is_from": "the Materials Project"}, {"formula": "CH4", "space_group": "I-43m", "share_of_atoms": 0.167, "formation_energy_eV_per_atom": -0.258, "structure_is_from": "the Materials Project"}, {"formula": "UOCl2", "space_group": "Pbam", "share_of_atoms": 0.051, "formation_energy_eV_per_atom": -2.8, "structure_is_from": "the Materials Project"}, {"formula": "UO2", "space_group": "Cmce", "share_of_atoms": 0.029, "formation_energy_eV_per_atom": -3.712, "structure_is_from": "our own calculations"}], "energy_above_that_mixture_meV_per_atom": 180}, "measured": ["Measured at 100 K: a = 7.766 Å, b = 8.666 Å, c = 9.202 Å, α = 63.57°, β = 67.08° and γ = 81.96° (Pospieszna et al., Acta Crystallographica E, 2008; COD 2217210). The relaxed volume is 4.2% smaller. In the measured cell, the relaxed fractional coordinates put every atom but H within 0.08 Å of its measured place, and every H within 0.25 Å. A measured place of H is often rough, above all where it was found with X-rays, which hardly see H and put it too near the atom that it is bonded to.", "Measured: volume 11.34 Å³/atom (100 K, diffraction)."], "notes_on_the_results": {"notes": ["DFT reaches this structure both by itself and after a learned potential has taken the relaxation's first steps. No distortion of lower symmetry was looked for, except any that an order of spins or orbitals brings, so the crystal may be unstable against one.", "The strongest bonds, judged by their lengths, form separate C₄H₈O₂, C₅H₆N and UO₂Cl₄ groups, and the shortest contact between those is H–O at 1.72 Å. Between atoms other than H it is N–O at 2.71 Å.", "The formation energy is relative to N₂ molecules, H₂ molecules, α-U, graphite, O₂ molecules and Cl₂ molecules.", "No moments survive from a start with parallel spins.", "The band gap is direct, at the zone-boundary point k = (0.5, 0.5, 0.5). Here k is in the reciprocal axes of the conventional cell."]}, "run_times": {"relaxation_and_ground_state": ["The learned potential PET-OMat, first guess at the structure, which DFT may not use (45 atoms): 24 s on 4 vCPUs (AMD EPYC).", "r²SCAN+rVV10 single point, 3 runs (45 atoms): from 9 s (18 k-points) to 16 s (3×3×3 k-mesh, spin-polarised) on 16 vCPUs (AMD EPYC), summing to 37 s.", "r²SCAN+rVV10 relaxation, 5 runs (45 atoms): from 39 s (3×3×3 k-mesh, 2 steps) to 8.1 min (3×3×3 k-mesh, 26 steps) on 16 vCPUs (AMD EPYC), summing to 12 min.", "r²SCAN+rVV10 single point with band energies, 3 runs (45 atoms, 3×3×3 k-mesh): from 14 s (bands at 24 k-points) to 22 s (bands at 94 k-points) on 16 vCPUs (AMD EPYC), summing to 51 s.", "r²SCAN+rVV10+SOC single point with band energies, 2 runs (45 atoms, 18 k-points): 23 s (bands at 11 k-points) and 26 s (with a search for the band edges over many further k-points) on 16 vCPUs (AMD EPYC).", "Together these used 3.9 vCPU-hours."]}}